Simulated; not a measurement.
{"formula": "LiLuCu2F8", "space_group": "I422", "property": "magnetic ground state among collinear orders", "method": {"name": "r²SCAN", "program": "dft", "known_error": "On insulators without a U in our tests, it told rightly whether a magnet has a net moment or is an antiferromagnet in 124 of 135, missed measured ordered moments by 0.4 μB on average, and gave an order to 9 of 22 that really have none. Its competing phases and elements may have used any of our builds. Put on one zero, their energies agreed within 0.13 meV per atom in nine of ten, but about one magnetic run in fifty ended in another state."}, "notes": ["The moments are spins alone, and a site's is that within a sphere whose radius is about 0.4 of its atom's shortest bond."], "caution": "Some of these results are doubtful; see the notes after them.", "values": {"magnetic_order": "antiferromagnetic", "kind_of_order_is_decided_in_this_method": true, "net_moment_μB_per_formula_unit": 0.0, "site_moments_μB": {"Cu": [0.77, -0.77], "F": [0.06, -0.06]}, "list_of_orders": [{"order": "the ground state's order (spins opposed in none of the Cu–Cu pairs at 3.68 Å and all at 5.06 Å)", "energy_meV_per_magnetic_atom": -2.1}, {"order": "spins opposed in all of the Cu–Cu pairs at 3.68 Å and none at 5.06 Å", "energy_meV_per_magnetic_atom": -1.8}, {"order": "spins opposed in half of the Cu–Cu pairs at 3.68 Å and all at 5.06 Å", "energy_meV_per_magnetic_atom": -0.9}, {"order": "spins opposed in half of the Cu–Cu pairs at 3.68 Å and half at 5.06 Å", "energy_meV_per_magnetic_atom": -0.9}, {"order": "parallel spins", "energy_meV_per_magnetic_atom": 0}]}, "structure": {"cell": {"a": 5.201, "c": 10.118}, "sites": [["Li", "2a", 0, 0, 0], ["Lu", "2b", 0, 0, 0.5], ["Cu", "4d", 0, 0.5, 0.25], ["F", "16k", 0.1804, 0.3112, 0.6195]], "relaxed_in": "r²SCAN", "starting_structure": "a calculated one, made by putting other elements into a structure from the Materials Project or the Crystallography Open Database and relaxing it with the learned potential PET-OMat"}, "ground_state": {"method": "r²SCAN", "program": "dft", "energy_above_hull_meV_per_atom": 31}, "notes_on_the_results": {"notes": ["By their coarse meshes of k-points, the list's energies can be several meV off.", "Spins are parallel out to 3.68 Å, and opposed in all of the Cu–Cu pairs at 5.06 Å and in none at 5.20 Å. The spins form alternating (001) layers, 5.1 Å apart.", "This is the lowest state found from nine collinear starts. The list's distances and energies, per Cu, are from rougher runs with fewer k-points, on the structure relaxed from parallel spins. With the full k-points, and relaxed only where that promised a gain, this state lies 2.1 meV per Cu below parallel spins. Relaxing this order promised next to no gain, so its structure is the one to which the parallel start relaxed. The list leaves out further states, from −0.9 up.", "Without a U, the gap in r²SCAN of a compound with moments on an open d shell can be several times too narrow."]}}